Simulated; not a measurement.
{"formula": "KCN7", "space_group": "P2_1/c", "property": "electric field gradients and quadrupole couplings", "method": {"name": "r²SCAN", "program": "dft", "known_error": "In our tests on 74 crystals, 83 quadrupole couplings of various elements lay typically 10% from the measured ones, and within 25% four times in five, though small ones can be far off."}, "notes": ["The gradients are for atoms at rest. Vzz is the tensor's principal value of largest size. A coupling is the size of eQVzz/h, for the isotope's tabulated quadrupole moment Q (Stone, IAEA, INDC(NDS)-0833, 2021). A site's number counts its element's sites in the structure's order.", "The remaining notes are on the crystal's structure and ground state.", "The gap in r²SCAN is typically 20 to 30% too narrow, by our tests."], "caution": "Some of these results are doubtful; see the notes after them.", "values": {"sites": {"K": {"Vzz_1e21_V_per_m2": 0.84, "asymmetry": 0.8, "isotope": "39K", "quadrupole_coupling_size_MHz": 1.22, "highest_NQR_line_MHz": 0.672}, "C": {"Vzz_1e21_V_per_m2": -1.28, "asymmetry": 0.67}, "N1": {"Vzz_1e21_V_per_m2": -8.58, "asymmetry": 0.59, "Vzz_axis": "at 53° to its shortest bond (to N)", "isotope": "14N", "quadrupole_coupling_size_MHz": 4.24, "highest_NQR_line_MHz": 3.8}, "N2": {"Vzz_1e21_V_per_m2": -8.51, "asymmetry": 0.6, "Vzz_axis": "at 52° to its shortest bond (to N)", "isotope": "14N", "quadrupole_coupling_size_MHz": 4.21, "highest_NQR_line_MHz": 3.78}, "N3": {"Vzz_1e21_V_per_m2": -7.39, "asymmetry": 0.65, "Vzz_axis": "at 41° to its shortest bond (to C)", "isotope": "14N", "quadrupole_coupling_size_MHz": 3.65, "highest_NQR_line_MHz": 3.33}, "N4": {"Vzz_1e21_V_per_m2": -7.44, "asymmetry": 0.69, "Vzz_axis": "at 41° to its shortest bond (to C)", "isotope": "14N", "quadrupole_coupling_size_MHz": 3.68, "highest_NQR_line_MHz": 3.4}, "N5": {"Vzz_1e21_V_per_m2": 10.5, "asymmetry": 0.25, "Vzz_axis": "at 15° to its shortest bond (to N)", "isotope": "14N", "quadrupole_coupling_size_MHz": 5.17, "highest_NQR_line_MHz": 4.19}, "N6": {"Vzz_1e21_V_per_m2": 4.86, "asymmetry": 0.17, "Vzz_axis": "at 86° to its shortest bond (to N)", "isotope": "14N", "quadrupole_coupling_size_MHz": 2.4, "highest_NQR_line_MHz": 1.91}, "N7": {"Vzz_1e21_V_per_m2": 1.68, "asymmetry": 0.43, "Vzz_axis": "at 54° to its shortest bond (to N)", "isotope": "14N", "quadrupole_coupling_size_MHz": 0.83, "highest_NQR_line_MHz": 0.712}}}, "structure": {"cell": {"a": 9.837, "b": 6.322, "c": 8.561, "beta": 95.66}, "sites": [["K", "4e", 0.1701, 0.233, 0.0749], ["C", "4e", 0.2828, 0.6874, 0.2598], ["N", "4e", 0.1141, 0.7239, 0.3905], ["N", "4e", 0.1613, 0.5875, 0.8616], ["N", "4e", 0.1896, 0.5756, 0.3271], ["N", "4e", 0.2696, 0.6046, 0.7779], ["N", "4e", 0.3795, 0.584, 0.1795], ["N", "4e", 0.4603, 0.2331, 0.956], ["N", "4e", 0.4595, 0.6926, 0.112]], "relaxed_in": "r²SCAN", "starting_structure": "a measured one from the Crystallography Open Database"}, "ground_state": {"method": "r²SCAN", "program": "dft", "energy_above_hull_meV_per_atom": 384, "magnetic_order": "none"}, "notes_on_the_results": {"notes": ["By Löwdin's projections, N1's p orbital along the axis of Vzz holds 1.49 electrons, and the two across it 1.08 each on average; N2's p orbital along the axis of Vzz holds 1.49 electrons, and the two across it 1.08 each on average; N5's p orbital along the axis of Vzz holds 0.99 electrons, and the two across it 1.44 each on average. These counts move charge from anions to cations, so they compare only between sites with like neighbours, and to about 0.03 electron. In our tests such counts followed large changes of a gradient, but not always those of about 10%.", "Where the asymmetry is near 1, Vzz's sign and axis say little."]}, "run_times": {"this_property": ["r²SCAN single point with electric field gradients (36 atoms, 72 k-points): 10 s on 16 vCPUs (AMD EPYC).", "r²SCAN single point (36 atoms, 72 k-points): 16 s on 16 vCPUs (AMD EPYC).", "Together these used 6.9 vCPU-minutes."]}}